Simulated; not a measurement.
{"formula": "Al2O3", "space_group": "Cmc2_1", "property": "relaxed structure and formation energy", "method": {"name": "r²SCAN", "program": "dft", "known_error": "On oxides and halides in our tests, it missed measured formation enthalpies by 0.07 eV per atom and volumes by 1% on average. Its competing phases and elements may have used any of our builds. Put on one zero, their energies agreed within 0.13 meV per atom in nine of ten, but about one magnetic run in fifty ended in another state."}, "notes": ["A learned potential took the relaxation's first steps, and DFT finished it. No distortion of lower symmetry was looked for, except any that an order of spins or orbitals brings, so the crystal may be unstable against one.", "The hull is built from a list of measured and predicted phases of these elements, in the same method. Most of those were relaxed by a learned potential and then loosely by DFT, which in a few left the potential's cell as it was.", "A label such as O1 counts that element's sites, in the structure's order.", "The formation energy is relative to fcc Al and O₂ molecules.", "The gap in r²SCAN is typically 20 to 30% too narrow, by our tests."], "structure": {"cell": {"a": 9.671, "b": 5.511, "c": 4.93}, "sites": [["Al", "8b", 0.1681, 0.1606, 0], ["O", "4a", 0, 0.2188, 0.0574], ["O", "8b", 0.2211, 0.1198, 0.6559]], "relaxed_in": "r²SCAN", "before_relaxation": {"source": "a calculated one from the Alexandria database", "space_group": "Cmc2_1", "cell": {"a": 9.748, "b": 5.572, "c": 4.984}, "sites": [["Al", "8b", 0.1683, 0.16, 0], ["O", "4a", 0, 0.2171, 0.0552], ["O", "8b", 0.2221, 0.1193, 0.6567]]}}, "values": {"formation_energy_eV_per_atom": -3.21, "energy_above_hull_meV_per_atom": 98, "cohesive_energy_eV_per_atom": 6.35, "band_gap_eV": 4.97, "gap_is_direct": true, "least_direct_gap_eV": 4.97, "density_g_per_cm3": 2.58, "volume_Å3_per_atom": 13.14, "magnetic_order": "none", "dimensions_of_bonding": 3, "is_polar": true, "nearest_neighbours_Å": {"Al–O": 1.68}, "neighbours": {"Al": "4 O (1 at 1.68, 2 at 1.79 and 1 at 1.80 Å) [AlO₄ tetrahedron, angles 102 to 117°]", "O1": "2 Al at 1.68 Å (151° apart)", "O2": "3 Al (2 at 1.79 and 1 at 1.80 Å)"}, "shortest_distances_of_other_pairs_Å": {"Al–Al": 3.03}, "lowest_mixture_of_other_formulas": [{"formula": "Al5O8", "space_group": "P6_3mc", "share_of_atoms": 0.975, "formation_energy_eV_per_atom": -3.071, "structure_is_from": "the Materials Project"}, {"formula": "Al", "share_of_atoms": 0.025}], "energy_above_that_mixture_meV_per_atom": -216}, "measured": ["Measured on Al2O3 (sapphire, R-3c): band gap 9.0 eV (300 K).", "Measured on Al2O3 (hR10, R-3c): band gap 8.7 eV (ceramic, >99% purity).", "Measured on Al2O3 (phase not stated): band gap 9.0 eV (bulk).", "Measured on Al2O3 (α (sapphire), R-3c): band gap 8.8 eV.", "Measured on Al2O3 (phase not stated): band gap 9.0 eV.", "Measured on Al2O3 (sapphire, R-3c): band gap 9.0 eV.", "Measured on Al2O3 (phase not stated): cohesive energy 730 kcal/mol.", "Measured on Al2O3 (phase not stated): cohesive energy 3076 kJ/mol (298 K, enthalpy of atomisation at 298.15 K).", "Measured on Al2O3 (phase not stated): cohesive energy 734.05 kcal/mol, or 6.3663 eV per atom (enthalpy of atomisation at 298.15 K).", "Measured on Al2O3 (sapphire, R-3c): density 3.98 g/cm³ (293 K).", "Measured on Al2O3 (phase not stated): density 3.95 g/cm³ (fibre).", "Measured on Al2O3 (phase not stated): density 3.96 g/cm³.", "Measured on Al2O3 (phase not stated): formation enthalpy -1678 kJ/mol, or -3.478 eV/atom.", "Measured on Al2O3 (phase not stated): formation enthalpy -1669.8 kJ/mol (298 K).", "Measured on Al2O3 (corundum, R-3c): formation enthalpy -1675.7 kJ/mol, or -3.4735 eV/atom (single crystal, 298.15 K, combustion calorimetry).", "Measured on Al2O3 (R-3c): volume 8.47 Å³/atom (diffraction).", "Measured on Al2O3 (R-3c): volume 8.50 Å³/atom (diffraction)."], "notes_on_the_results": {"notes": ["Through its 4 O, Al shares corners with 7 Al (Al–O–Al 116 to 151°).", "The crystal lies 98 meV per atom above another structure of this formula, a measured one (COD 2300448) in space group R-3c. That structure has a formation energy of −3.308 eV per atom and 8.5 Å³ per atom, and is listed with 10 atoms in its primitive cell. On its own mesh of k-points, that structure's gap is 7.1 eV in r²SCAN.", "No moments survive from a start with parallel spins.", "The band gap is direct, at Γ."]}, "run_times": {"relaxation_and_ground_state": ["The learned potential PET-MAD, first guess at the structure, which DFT may not use (10 atoms): 13 s on 4 vCPUs (AMD EPYC).", "r²SCAN single point, 2 runs (10 atoms): 12 s (72 k-points, spin-polarised) and 12 s (300 k-points) on 4 vCPUs (AMD EPYC).", "r²SCAN relaxation (10 atoms, 72 k-points, 5 steps): 9 s on 4 vCPUs (AMD EPYC).", "r²SCAN single point with band energies, 2 runs (10 atoms, 72 k-points): 7 s (bands at 14 k-points) and 11 s (bands at 84 k-points) on 4 vCPUs (AMD EPYC).", "Together these used 4.3 vCPU-minutes."]}}